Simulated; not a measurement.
{"formula": "NbCoGe", "space_group": "Pnma", "property": "magnetic ground state among collinear orders", "method": {"name": "r²SCAN", "program": "dft", "known_error": "On metals of V to Ni other than oxides and halides in our tests, it told rightly whether a magnet has a net moment or is an antiferromagnet in 82 of 96, made strong magnets' net moments 14% too large on average, and gave moments to 13 of 22 that have no magnetic order. Its competing phases and elements may have used one too. Put on one zero, their energies agreed within 0.13 meV per atom in nine of ten, but about one magnetic run in fifty ended in another state."}, "notes": ["The moments are spins alone, and a site's is that within a sphere whose radius is about 0.4 of its atom's shortest bond.", "A real form can lie above another if it is made at high pressure or temperature. DFT can also misrank two forms, as r²SCAN puts rutile above anatase, and hcp Co above bcc.", "r²SCAN puts the magnetic metals Cr, Fe and Co too low in energy beside many of their compounds, so one that has been made can seem unstable, most of all where that element is among its competing phases."], "caution": "Some of these results are doubtful; see the notes after them.", "values": {"magnetic_order": "antiferromagnetic", "kind_of_order_is_decided_in_this_method": false, "net_moment_μB_per_formula_unit": 0.0, "site_moments_μB": {"Nb": [0.04, -0.04], "Co": [0.55, -0.55]}, "list_of_orders": [{"order": "the ground state's order (spins opposed in half of the Co–Co pairs at 2.71 Å, none at 4.13 Å and all at 5.45 Å)", "energy_meV_per_magnetic_atom": -1.6}, {"order": "spins opposed in half of the Co–Co pairs at 2.71 Å, none at 4.13 Å and none at 5.45 Å (0.4 μB on Co)", "energy_meV_per_magnetic_atom": -0.9}, {"order": "spins opposed in none of the Co–Co pairs at 2.71 Å, half at 4.13 Å and half at 5.45 Å (0.3 μB on Co)", "energy_meV_per_magnetic_atom": -0.6}, {"order": "no moments", "energy_meV_per_magnetic_atom": 0}]}, "structure": {"cell": {"a": 6.321, "b": 3.736, "c": 7.104}, "sites": [["Nb", "4c", 0.0196, 0.25, 0.185], ["Co", "4c", 0.1389, 0.25, 0.5632], ["Ge", "4c", 0.2694, 0.25, 0.883]], "relaxed_in": "r²SCAN", "starting_structure": "a calculated one from the Materials Project"}, "ground_state": {"method": "r²SCAN", "program": "dft", "energy_above_hull_meV_per_atom": 93}, "notes_on_the_results": {"notes": ["By their coarse meshes of k-points, the list's energies can be several meV off.", "The crystal lies 93 meV per atom above another structure of this formula, one built by analogy with a form of NbCoSn, in space group F-43m.", "The magnetic order is undecided, since the lowest states are too close to rank with confidence. The values are for one of them. Spins are opposed in half of the Co–Co pairs at 2.72 Å and in all at 3.74 Å. The spins form (011) layers 1.2 to 2.1 Å apart, two up and two down. DFT often gives a metal weak moments that the real one lacks, so this one's may not be real.", "This is the lowest state found from 15 collinear starts. The list's distances and energies, per Co, are from rougher runs with fewer k-points, on the structure relaxed from parallel spins. With the two compared states relaxed and with the full k-points, this state lies 2.2 meV per Co below the state without moments."]}}